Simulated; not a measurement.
{"formula": "VCo4Ga5", "space_group": "P4/mmm", "property": "altermagnetism and spin splitting", "method": {"name": "r²SCAN", "program": "dft", "known_error": "Its classing of a given order agreed with a second analysis for all 137 antiferromagnets in our tests, so it is as sure as the calculated order and structure."}, "notes": ["The remaining notes are on the crystal's structure and ground state.", "r²SCAN puts the magnetic metals Cr, Fe and Co too low in energy beside many of their compounds, so one that has been made can seem unstable, most of all where that element is among its competing phases.", "r²SCAN can give a metal moments that are too large, or that the real one lacks, and can choose the wrong order."], "structure": {"cell": {"a": 2.773, "c": 15.914}, "sites": [["V", "1a", 0, 0, 0], ["Co", "2g", 0, 0, 0.2179], ["Co", "2g", 0, 0, 0.4062], ["Ga", "1d", 0.5, 0.5, 0.5], ["Ga", "2h", 0.5, 0.5, 0.1212], ["Ga", "2h", 0.5, 0.5, 0.3111]], "relaxed_in": "r²SCAN", "starting_structure": "a calculated one from the Alexandria database"}, "values": {"is_altermagnet": false, "largest_spin_moment_within_a_sphere_μB": 1.7}, "ground_state": {"method": "r²SCAN", "program": "dft", "energy_above_hull_meV_per_atom": 58, "magnetic_order": "antiferromagnetic"}, "notes_on_the_results": {"notes": ["In the calculated order, spins are opposed in all of the Co1–Co1 pairs at 2.77 Å and in all of the Co2–Co2 pairs at 2.77 Å. An element's sites are numbered as they come in the structure. The real crystal's pattern can be another.", "It isn't an altermagnet, since a translation takes one spin's atoms to the other's, which makes the two spins' bands the same at every k-point. None of the orders that were searched is one."]}}